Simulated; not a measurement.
{"series": "On ScF₃(100) at its fivefold site, one Sc atom takes one dmae after another", "what_changes": "their number", "about": "These values are gathered from the members' own records, and the series may have further members that aren't given here. A pair of members is compared in the methods that have both. The methods disagree on it if two put it in opposite orders, each by more than any stated margin, and it's otherwise too close to tell if one is within that margin. Signs are counted likewise. A percentage is null where the mean size is within the margin. Agreement between methods doesn't show that they're right.", "quantities": [{"quantity": "the energy to take up the last ligand from its acid, in eV", "methods_and_checks": ["A model of a step in thermal atomic layer etching. Materials and reagents are varied systematically, so this pair needn't be a known or workable etch. Each value is the energy of its equation's right side less the left, so a large positive one is a very unfavourable step. What isn't in square brackets is a gas. Each gas is the one written molecule, though some would condense or form dimers, as those of Al and Ga do strongly. Plane-wave PAW DFT, with no zero-point terms. Learned potentials proposed the structures, r²SCAN+rVV10 converged them, and any other method is a single point on those. RPBE has no dispersion term, so can put a state that dispersion binds, as it does a large adsorbed molecule, far too high. This sort missed our check against the temperatures at which chlorosilanes and TiCl₄ begin to etch fluoride powders, which tests only an order. Over 17 cases, the energy of an atom's whole removal from one flat face in r²SCAN+rVV10 put 28 of 38 like pairs (74%) in the measured order, where the mark was 75% and chance gives 50%. Those cases rest on seven slabs, and no other ligand or sort of surface was tested. With two or more ligands on the atom, one search alone can miss a far lower form. "], "members": [{"member": "1", "note": "[surface] + Hdmae → [Sc with 1 dmae] + HF. dmae is 2-dimethylaminoethoxide. Its own record lists a doubt.", "r²SCAN+rVV10": -0.81, "HSE06-D3(BJ)": -0.74, "rev-vdW-DF2": -0.62, "RPBE": 0.44, "ωB97M-V": -0.87}, {"member": "2", "note": "[Sc with 1 dmae] + Hdmae → [Sc with 2 dmae] + HF. With 2 dmae, 1 of the surface's own F has gone to a new site, and that state's energy includes this, on which the methods can differ much. dmae is 2-dimethylaminoethoxide. By a learned potential, the surface with 2 dmae on its Sc atom and 2 F fewer is metastable by about 0.3 eV. Its own record lists a doubt.", "r²SCAN+rVV10": -0.48, "HSE06-D3(BJ)": -0.41, "rev-vdW-DF2": -0.35, "RPBE": 0.65, "ωB97M-V": -0.55}, {"member": "3", "note": "[Sc with 2 dmae] + Hdmae → [Sc with 3 dmae] + HF. With 2 dmae, 1 of the surface's own F has gone to a new site, and that state's energy includes this, on which the methods can differ much. With 3 dmae, 2 of the surface's own F have gone to new sites, and that state's energy includes this, on which the methods can differ much. dmae is 2-dimethylaminoethoxide. By a learned potential, the surface with 2 dmae on its Sc atom and 2 F fewer is metastable by about 0.3 eV. Its own record lists a doubt.", "r²SCAN+rVV10": -0.35, "HSE06-D3(BJ)": -0.27, "rev-vdW-DF2": -0.16, "RPBE": 1.18, "ωB97M-V": -0.39}], "agreement": {"margin": 0.03, "all methods but RPBE": {"on_each_member's_sign": {"agree": 3, "disagree": 0}, "on_each_pair's_order": {"agree": 3, "disagree": 0}}, "all methods": {"on_each_member's_sign": {"agree": 0, "disagree": 3}, "on_each_pair's_order": {"agree": 3, "disagree": 0}}, "HSE06-D3(BJ) against r²SCAN+rVV10": {"on_each_member's_sign": {"agree": 3, "disagree": 0}, "on_each_pair's_order": {"agree": 3, "disagree": 0}, "mean_difference": 0.0733, "mean_absolute_difference_as_percent_of_the_mean_size": 13.4, "mean_absolute_difference_in_changes_between_members_as_percent_of_their_mean_size": 2.2}, "rev-vdW-DF2 against r²SCAN+rVV10": {"on_each_member's_sign": {"agree": 3, "disagree": 0}, "on_each_pair's_order": {"agree": 3, "disagree": 0}, "mean_difference": 0.17, "mean_absolute_difference_as_percent_of_the_mean_size": 31.1, "mean_absolute_difference_in_changes_between_members_as_percent_of_their_mean_size": 13.0}, "ωB97M-V against r²SCAN+rVV10": {"on_each_member's_sign": {"agree": 3, "disagree": 0}, "on_each_pair's_order": {"agree": 3, "disagree": 0}, "mean_difference": -0.0567, "mean_absolute_difference_as_percent_of_the_mean_size": 10.4, "mean_absolute_difference_in_changes_between_members_as_percent_of_their_mean_size": 6.5}, "RPBE against r²SCAN+rVV10": {"on_each_member's_sign": {"agree": 0, "disagree": 3}, "on_each_pair's_order": {"agree": 3, "disagree": 0}, "mean_difference": 1.3, "mean_absolute_difference_as_percent_of_the_mean_size": 238.4, "mean_absolute_difference_in_changes_between_members_as_percent_of_their_mean_size": 87.0}}}, {"quantity": "the energy for the atom to leave with its ligands, in eV", "methods_and_checks": ["A model of a step in thermal atomic layer etching. Materials and reagents are varied systematically, so this pair needn't be a known or workable etch. Each value is the energy of its equation's right side less the left, so a large positive one is a very unfavourable step. What isn't in square brackets is a gas. Each gas is the one written molecule, though some would condense or form dimers, as those of Al and Ga do strongly. Plane-wave PAW DFT, with no zero-point terms. Learned potentials proposed the structures, r²SCAN+rVV10 converged them, and any other method is a single point on those. RPBE has no dispersion term, so can put a state that dispersion binds, as it does a large adsorbed molecule, far too high. This sort missed our check against the temperatures at which chlorosilanes and TiCl₄ begin to etch fluoride powders, which tests only an order. Over 17 cases, the energy of an atom's whole removal from one flat face in r²SCAN+rVV10 put 28 of 38 like pairs (74%) in the measured order, where the mark was 75% and chance gives 50%. Those cases rest on seven slabs, and no other ligand or sort of surface was tested. With two or more ligands on the atom, one search alone can miss a far lower form. "], "members": [{"member": "1", "note": "[Sc with 1 dmae] → [vacancy] + ScF₂(dmae). In r²SCAN+rVV10 the vacancy can heal by 0.5 eV. Its own record lists a doubt.", "r²SCAN+rVV10": 5.35, "HSE06-D3(BJ)": 5.8, "rev-vdW-DF2": 4.96, "RPBE": 3.99, "ωB97M-V": 5.47}, {"member": "2", "note": "[Sc with 2 dmae] → [vacancy] + ScF(dmae)₂. With 2 dmae, 1 of the surface's own F has gone to a new site, and that state's energy includes this, on which the methods can differ much. By a learned potential, the surface with 2 dmae on its Sc atom and 2 F fewer is metastable by about 0.3 eV. In r²SCAN+rVV10 the vacancy can heal by 0.5 eV. Its own record lists a doubt.", "r²SCAN+rVV10": 5.7, "HSE06-D3(BJ)": 6.09, "rev-vdW-DF2": 5.25, "RPBE": 3.64, "ωB97M-V": 5.86}, {"member": "3", "note": "[Sc with 3 dmae] → [vacancy] + Sc(dmae)₃. With 3 dmae, 2 of the surface's own F have gone to new sites, and that state's energy includes this, on which the methods can differ much. In r²SCAN+rVV10 the vacancy can heal by 0.5 eV. Its own record lists a doubt.", "r²SCAN+rVV10": 6.54, "HSE06-D3(BJ)": 6.9, "rev-vdW-DF2": 5.94, "RPBE": 3.6, "ωB97M-V": 6.72}], "agreement": {"margin": 0.03, "all methods but RPBE": {"on_each_member's_sign": {"agree": 3, "disagree": 0}, "on_each_pair's_order": {"agree": 3, "disagree": 0}}, "all methods": {"on_each_member's_sign": {"agree": 3, "disagree": 0}, "on_each_pair's_order": {"agree": 0, "disagree": 3}}, "HSE06-D3(BJ) against r²SCAN+rVV10": {"on_each_member's_sign": {"agree": 3, "disagree": 0}, "on_each_pair's_order": {"agree": 3, "disagree": 0}, "mean_difference": 0.4, "mean_absolute_difference_as_percent_of_the_mean_size": 6.8, "mean_absolute_difference_in_changes_between_members_as_percent_of_their_mean_size": 7.6}, "rev-vdW-DF2 against r²SCAN+rVV10": {"on_each_member's_sign": {"agree": 3, "disagree": 0}, "on_each_pair's_order": {"agree": 3, "disagree": 0}, "mean_difference": -0.48, "mean_absolute_difference_as_percent_of_the_mean_size": 8.2, "mean_absolute_difference_in_changes_between_members_as_percent_of_their_mean_size": 17.6}, "ωB97M-V against r²SCAN+rVV10": {"on_each_member's_sign": {"agree": 3, "disagree": 0}, "on_each_pair's_order": {"agree": 3, "disagree": 0}, "mean_difference": 0.153, "mean_absolute_difference_as_percent_of_the_mean_size": 2.6, "mean_absolute_difference_in_changes_between_members_as_percent_of_their_mean_size": 5.0}, "RPBE against r²SCAN+rVV10": {"on_each_member's_sign": {"agree": 3, "disagree": 0}, "on_each_pair's_order": {"agree": 0, "disagree": 3}, "mean_difference": -2.12, "mean_absolute_difference_as_percent_of_the_mean_size": 36.2, "mean_absolute_difference_in_changes_between_members_as_percent_of_their_mean_size": 132.8}}}, {"quantity": "the energy of the whole removal from this site, in eV", "methods_and_checks": ["A model of a step in thermal atomic layer etching. Materials and reagents are varied systematically, so this pair needn't be a known or workable etch. Each value is the energy of its equation's right side less the left, so a large positive one is a very unfavourable step. What isn't in square brackets is a gas. Each gas is the one written molecule, though some would condense or form dimers, as those of Al and Ga do strongly. Plane-wave PAW DFT, with no zero-point terms. Learned potentials proposed the structures, r²SCAN+rVV10 converged them, and any other method is a single point on those. RPBE has no dispersion term, so can put a state that dispersion binds, as it does a large adsorbed molecule, far too high. This sort missed our check against the temperatures at which chlorosilanes and TiCl₄ begin to etch fluoride powders, which tests only an order. Over 17 cases, the energy of an atom's whole removal from one flat face in r²SCAN+rVV10 put 28 of 38 like pairs (74%) in the measured order, where the mark was 75% and chance gives 50%. Those cases rest on seven slabs, and no other ligand or sort of surface was tested. With two or more ligands on the atom, one search alone can miss a far lower form. "], "members": [{"member": "1", "note": "[surface] + Hdmae → [vacancy] + ScF₂(dmae) + HF. In r²SCAN+rVV10 the vacancy can heal by 0.5 eV. Its own record lists a doubt.", "r²SCAN+rVV10": 4.54, "HSE06-D3(BJ)": 5.06, "rev-vdW-DF2": 4.34, "RPBE": 4.43, "ωB97M-V": 4.6}, {"member": "2", "note": "[surface] + 2 Hdmae → [vacancy] + ScF(dmae)₂ + 2 HF. In r²SCAN+rVV10 the vacancy can heal by 0.5 eV. Its own record lists a doubt.", "r²SCAN+rVV10": 4.42, "HSE06-D3(BJ)": 4.94, "rev-vdW-DF2": 4.28, "RPBE": 4.73, "ωB97M-V": 4.45}, {"member": "3", "note": "[surface] + 3 Hdmae → [vacancy] + Sc(dmae)₃ + 3 HF. In r²SCAN+rVV10 the vacancy can heal by 0.5 eV. Its own record lists a doubt.", "r²SCAN+rVV10": 4.91, "HSE06-D3(BJ)": 5.48, "rev-vdW-DF2": 4.81, "RPBE": 5.88, "ωB97M-V": 4.91}], "agreement": {"margin": 0.03, "all methods but RPBE": {"on_each_member's_sign": {"agree": 3, "disagree": 0}, "on_each_pair's_order": {"agree": 3, "disagree": 0}}, "all methods": {"on_each_member's_sign": {"agree": 3, "disagree": 0}, "on_each_pair's_order": {"agree": 2, "disagree": 1}}, "HSE06-D3(BJ) against r²SCAN+rVV10": {"on_each_member's_sign": {"agree": 3, "disagree": 0}, "on_each_pair's_order": {"agree": 3, "disagree": 0}, "mean_difference": 0.537, "mean_absolute_difference_as_percent_of_the_mean_size": 11.6, "mean_absolute_difference_in_changes_between_members_as_percent_of_their_mean_size": 10.2}, "rev-vdW-DF2 against r²SCAN+rVV10": {"on_each_member's_sign": {"agree": 3, "disagree": 0}, "on_each_pair's_order": {"agree": 3, "disagree": 0}, "mean_difference": -0.147, "mean_absolute_difference_as_percent_of_the_mean_size": 3.2, "mean_absolute_difference_in_changes_between_members_as_percent_of_their_mean_size": 20.4}, "ωB97M-V against r²SCAN+rVV10": {"on_each_member's_sign": {"agree": 3, "disagree": 0}, "on_each_pair's_order": {"agree": 3, "disagree": 0}, "mean_difference": 0.03, "mean_absolute_difference_as_percent_of_the_mean_size": 0.6, "mean_absolute_difference_in_changes_between_members_as_percent_of_their_mean_size": 12.2}, "RPBE against r²SCAN+rVV10": {"on_each_member's_sign": {"agree": 3, "disagree": 0}, "on_each_pair's_order": {"agree": 2, "disagree": 1}, "mean_difference": 0.39, "mean_absolute_difference_as_percent_of_the_mean_size": 10.0, "mean_absolute_difference_in_changes_between_members_as_percent_of_their_mean_size": 220.4}}}, {"quantity": "the energy of the whole removal from the bulk crystal, in eV", "methods_and_checks": ["A model of a step in thermal atomic layer etching. Materials and reagents are varied systematically, so this pair needn't be a known or workable etch. Each value is the energy of its equation's right side less the left, so a large positive one is a very unfavourable step. What isn't in square brackets is a gas. Each gas is the one written molecule, though some would condense or form dimers, as those of Al and Ga do strongly. Plane-wave PAW DFT, with no zero-point terms. Learned potentials proposed the structures, r²SCAN+rVV10 converged them, and any other method is a single point on those. RPBE has no dispersion term, so can put a state that dispersion binds, as it does a large adsorbed molecule, far too high. This sort missed our check against the temperatures at which chlorosilanes and TiCl₄ begin to etch fluoride powders, which tests only an order. Over 17 cases, the energy of an atom's whole removal from one flat face in r²SCAN+rVV10 put 28 of 38 like pairs (74%) in the measured order, where the mark was 75% and chance gives 50%. Those cases rest on seven slabs, and no other ligand or sort of surface was tested. With two or more ligands on the atom, one search alone can miss a far lower form. "], "members": [{"member": "1", "note": "[Sc's share of the crystal] + Hdmae → ScF₂(dmae) + HF. Its own record lists a doubt.", "r²SCAN+rVV10": 3.26, "HSE06-D3(BJ)": 3.22, "rev-vdW-DF2": 2.83, "RPBE": 2.34, "ωB97M-V": 3.3}, {"member": "2", "note": "[Sc's share of the crystal] + 2 Hdmae → ScF(dmae)₂ + 2 HF. Its own record lists a doubt.", "r²SCAN+rVV10": 3.14, "HSE06-D3(BJ)": 3.11, "rev-vdW-DF2": 2.77, "RPBE": 2.64, "ωB97M-V": 3.14}, {"member": "3", "note": "[Sc's share of the crystal] + 3 Hdmae → Sc(dmae)₃ + 3 HF. Its own record lists a doubt.", "r²SCAN+rVV10": 3.63, "HSE06-D3(BJ)": 3.64, "rev-vdW-DF2": 3.3, "RPBE": 3.79, "ωB97M-V": 3.6}], "agreement": {"margin": 0.03, "all methods but RPBE": {"on_each_member's_sign": {"agree": 3, "disagree": 0}, "on_each_pair's_order": {"agree": 3, "disagree": 0}}, "all methods": {"on_each_member's_sign": {"agree": 3, "disagree": 0}, "on_each_pair's_order": {"agree": 2, "disagree": 1}}, "HSE06-D3(BJ) against r²SCAN+rVV10": {"on_each_member's_sign": {"agree": 3, "disagree": 0}, "on_each_pair's_order": {"agree": 3, "disagree": 0}, "mean_difference": -0.02, "mean_absolute_difference_as_percent_of_the_mean_size": 0.8, "mean_absolute_difference_in_changes_between_members_as_percent_of_their_mean_size": 10.2}, "rev-vdW-DF2 against r²SCAN+rVV10": {"on_each_member's_sign": {"agree": 3, "disagree": 0}, "on_each_pair's_order": {"agree": 3, "disagree": 0}, "mean_difference": -0.377, "mean_absolute_difference_as_percent_of_the_mean_size": 11.3, "mean_absolute_difference_in_changes_between_members_as_percent_of_their_mean_size": 20.4}, "ωB97M-V against r²SCAN+rVV10": {"on_each_member's_sign": {"agree": 3, "disagree": 0}, "on_each_pair's_order": {"agree": 3, "disagree": 0}, "mean_difference": 0.00333, "mean_absolute_difference_as_percent_of_the_mean_size": 0.7, "mean_absolute_difference_in_changes_between_members_as_percent_of_their_mean_size": 14.3}, "RPBE against r²SCAN+rVV10": {"on_each_member's_sign": {"agree": 3, "disagree": 0}, "on_each_pair's_order": {"agree": 2, "disagree": 1}, "mean_difference": -0.42, "mean_absolute_difference_as_percent_of_the_mean_size": 15.8, "mean_absolute_difference_in_changes_between_members_as_percent_of_their_mean_size": 220.4}}}]}